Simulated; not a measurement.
{"formula": "Y2Se3", "space_group": "Fddd", "property": "point defect", "of": {"defect": "As on Se's site", "site": ["Se", "32h", 0.1178, 0.3729, 0.2063]}, "method": {"name": "r²SCAN+rVV10 supercell at one k-point, searched from several starting structures in PBEsol, corrected for its size, and set against HSE06's band edges", "program": "VASP 6.6.1, with our DFT code for the band edges and the permittivity, and pydefect 0.10.1 for the correction", "known_error": "Twenty-four acceptors' levels were 0.26 eV from measured ones on average, and mostly too deep, and localised holes were up to 0.8 eV too deep; formation energies were 0.5 eV off for Schottky and Frenkel pairs, nearly all in halides, and a like calculation of neutral oxygen vacancies was 0.8 eV off."}, "notes": ["Charges from +3 to −1 were calculated, in a supercell of 60 atoms whose images lie 11.5 Å apart. There, at one mean-value k-point, away from Γ, VASP relaxed 20 defect structures with PBEsol, and then, with r²SCAN+rVV10, the best at each charge that the defect held. A relaxation stops, often at its first step in the second functional, once it is predicted to gain under 4 meV more in the first or 8 meV in the second, and that gain is counted. One that runs out of steps may have up to 50 meV left. The size correction (after Kumagai and Oba) uses a static permittivity of 14.3 to 15.1 by axis. Of two sites it is on the one that is lowest at a charge of −1, by 0.09 eV in PBEsol. Its other charges were started only there, and on another site its levels may differ.", "The remaining notes are on the crystal's structure and ground state.", "The gap in r²SCAN+rVV10 is typically 20 to 30% too narrow, by our tests."], "caution": "Some of these results are doubtful; see the notes after them.", "values": {"host_band_gap_eV": 2.07, "stable_charges": [3, 1, 0, -1], "transition_levels": [{"charges": "+3/+1", "above_valence_band_eV": 0.2, "below_conduction_band_eV": 1.87}, {"charges": "+1/0", "above_valence_band_eV": null, "below_conduction_band_eV": null}, {"charges": "0/-1", "above_valence_band_eV": 0.89, "below_conduction_band_eV": 1.18, "kind": "hole localised at the defect"}], "formation_energy_with_fermi_level_at_valence_band_top_eV": {"+3": 0.89, "+2": 1.29, "+1": 1.29, "0": 1.57, "-1": 2.46}, "formation_energy_with_fermi_level_in_mid_gap_eV": 1.42, "growth_for_these_energies": {"favours_the_defect": "most", "chemical_potentials_from_elements_at_0_K_eV": {"As": -0.31, "Se": -1.42}, "in_equilibrium_with": ["solid YAs from the Materials Project", "solid YAsSe from the Materials Project"]}, "unpaired_electrons": {"+3": 0, "+1": null, "0": 1, "-1": 0}}, "structure": {"origin_choice": 2, "cell": {"a": 8.176, "b": 11.46, "c": 24.404}, "sites": [["Y", "16g", 0.125, 0.125, 0.0409], ["Y", "16g", 0.125, 0.125, 0.3779], ["Se", "16e", 0.368, 0.125, 0.125], ["Se", "32h", 0.1178, 0.3729, 0.2063]], "relaxed_in": "r²SCAN+rVV10", "starting_structure": "a calculated one from the Materials Project"}, "ground_state": {"method": "r²SCAN+rVV10", "program": "our DFT code", "energy_above_hull_meV_per_atom": 0, "magnetic_order": "none"}, "notes_on_the_results": {"notes": ["Aligned by the mean electrostatic potential, HSE06's valence-band top lies 0.26 eV below r²SCAN+rVV10's, and its conduction-band bottom 0.16 eV above r²SCAN+rVV10's, whose gap is 1.65 eV with the supercell's settings. Unless it is said below, a deep level stays put while those edges move, so its depth changes by that edge's shift.", "The level (+3/+1) takes more than one electron at once (negative U), and there the charge +2 lies 0.20 eV higher. The level (+1/0) isn't settled, since if the localised hole comes out too deep, it comes out too near the valence band. The crossing (+1/−1) doesn't depend on that, and lies 0.58 eV above the valence-band top. At the level (0/−1) the hole is localised on a single As (one with 4 Y neighbours). Its energy is taken from the orbital that it empties, in the distorted cell with that orbital filled, since r²SCAN would spread it out, and moves with the valence-band top from r²SCAN to HSE06. In our tests holes that spread this far over their neighbours came out 0.2 to 0.3 eV too deep in a cell of the usual size.", "At a charge of −1, it has 4 Y at 2.79 Å, where Se had 4 Y at 2.85 Å. At a charge of +1, it has 1 Se at 2.59 Å and 4 Y at 2.77 to 2.97 Å, where Se had 4 Y at 2.85 Å, and lies 0.6 Å off the site, and one Se atom has moved 0.7 Å towards the defect's site. At a charge of +3, it has 2 Se at 2.44 Å and 1 Y at 2.81 Å, where Se had 4 Y at 2.85 Å (of which 3 Y are now 3.11 to 4.26 Å away), and lies 1.8 Å off the site, and one Y atom has moved 1.4 Å away from the defect's site. At a charge of 0 the defect has the localised hole. 43% of its orbital is on one As, with 20% in all on two Y and 6% on one Se nearby. The As's 4 bonds to Y, of 2.79 Å, lengthen by between 0.05 and 0.09 Å.", "The following capture's numbers are only for information, and aren't settled, since the carrier is loosely trapped, and in GaN such a one's emission came out 0.8 eV too low. At a charge of 0 the defect can capture an electron from the conduction-band bottom, which frees 1.18 eV. The atoms then move, by 2.6 amu^½ Å in mass-weighted distance, and give 0.37 eV to phonons, so the emission peaks at 0.81 eV. Of that relaxation, 0.14 eV is the correction for the cell's size, mostly for the ions' polarisation beyond it. The motion and its forces are only those within the cell. By the forces that set off that motion, the phonons' mean energy is 22 meV, and so the Huang–Rhys factor is 17. That makes the band 0.21 eV wide at half its height in the cold, and 0.34 eV at 300 K. The two states' parabolas cross 0.44 eV up, which is the classical barrier to capture without light. Any error in HSE06's gap passes into these energies.", "The spin isn't settled, since with two unpaired electrons the charge of +1 lies only about 0.01 eV higher than with none. That near the valence-band top, and at so high a charge, (+3/+1) may not lie in the gap at all, given the error of the correction for the cell's size.", "These numbers aren't settled, and are only for information. Counted from the valence-band top, the runs put the level (+1/0) at 0.27 eV.", "The level (+3/+1) lies inside r²SCAN's own valence band, and would leave the gap if it moved with that edge to HSE06's. Each charge's spin was chosen at a k-point that splits degenerate levels, and in PBEsol unless another came close there, so a higher one may be the true one. Only the nearest neighbours are listed, so longer bonds may be left out."]}, "run_times": {"this_property": ["Our DFT code, r²SCAN single point (20 atoms, 25 k-points): 19 s on 4 vCPUs (AMD EPYC).", "Our DFT code, r²SCAN single point (20 atoms, 96 k-points): 13 s on 16 vCPUs (AMD EPYC).", "Our DFT code, r²SCAN single point with band energies (20 atoms, 25 k-points, bands at 33 k-points): 14 s on 16 vCPUs (AMD EPYC).", "Our DFT code, r²SCAN single point with band energies (20 atoms, 25 k-points, bands at 8 k-points): 22 s on 4 vCPUs (AMD EPYC).", "Our DFT code, HSE06 single point with band energies (20 atoms, 25 k-points, bands at 1 k-point): 2.8 min on 32 vCPUs (AMD EPYC).", "Our DFT code, r²SCAN single point with band energies (20 atoms, 32 k-points, bands at 4 k-points): 20 s on 4 vCPUs (AMD EPYC).", "Our DFT code, r²SCAN DFPT Γ-point phonons, permittivity and Born charges with their ground state (20 atoms, 32 k-points, further k-points of its own for the field's response): 2.4 min on 16 vCPUs (AMD EPYC).", "pydefect, finite-size charge corrections, 27 runs: 2 to 4 s each on 4 vCPUs (AMD EPYC), summing to 79 s.", "Its runs, timed or not, include those on the perfect crystal, and any on an element, but not those behind its hull of competing phases."]}}